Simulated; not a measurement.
{"formula": "GdPt2Si2", "space_group": "P4/nmm", "property": "magnetic ground state among collinear orders", "method": {"name": "r²SCAN", "program": "dft", "known_error": "On compounds whose moments are Gd's in our tests, it told rightly whether a magnet has a net moment or is an antiferromagnet in 74 of 88, and gave a net moment to 14 of the 68 antiferromagnets. Its competing phases and elements may have used one too. Put on one zero, their energies agreed within 0.13 meV per atom in nine of ten, but about one magnetic run in fifty ended in another state."}, "notes": ["The moments are spins alone, and a site's is that within a sphere whose radius is about 0.4 of its atom's shortest bond.", "The values with spin–orbit coupling rest on a further run, with no atom moved and the spins started along c. All the others leave it out.", "r²SCAN can choose the wrong magnetic order in a metal."], "caution": "Some of these results are doubtful; see the notes after them.", "structure": {"origin_choice": 2, "cell": {"a": 4.199, "c": 9.826}, "sites": [["Gd", "2c", 0.25, 0.25, 0.2543], ["Pt", "2a", 0.75, 0.25, 0], ["Pt", "2c", 0.25, 0.25, 0.6232], ["Si", "2b", 0.75, 0.25, 0.5], ["Si", "2c", 0.25, 0.25, 0.8672]], "relaxed_in": "r²SCAN", "starting_structure": "a measured one from the Crystallography Open Database"}, "values": {"magnetic_order": "antiferromagnetic", "kind_of_order_is_decided_in_this_method": false, "net_moment_μB_per_formula_unit": 0.0, "site_moments_μB": {"Gd": [7.09, -7.09]}, "with_spin_orbit": {"sizes_of_spin_moments_μB": {"Gd": 7.06}}, "without_it_on_the_same_k_points": {"sizes_of_spin_moments_μB": {"Gd": 7.09}}, "list_of_orders": [{"order": "the ground state's order (spins opposed in all of the Gd–Gd pairs at 4.20 Å, half at 5.67 Å and half at 5.81 Å)", "energy_meV_per_magnetic_atom": -2.1}, {"order": "spins opposed in none of the Gd–Gd pairs at 4.20 Å, none at 5.67 Å and all at 5.81 Å", "energy_meV_per_magnetic_atom": -0.7}, {"order": "spins opposed in half of the Gd–Gd pairs at 4.20 Å, half at 5.67 Å and half at 5.81 Å", "energy_meV_per_magnetic_atom": -0.3}, {"order": "parallel spins", "energy_meV_per_magnetic_atom": 0}]}, "measured": ["The measured magnetic order is antiferromagnetic, modulated, with k = (1/3, 1/3, 1/2), by neutron diffraction (Gignoux et al., Journal of Magnetism and Magnetic Materials, 1991).", "A real order can be non-collinear, or repeat over a longer distance than any of the few arrangements that are calculated."], "ground_state": {"method": "r²SCAN", "program": "dft", "energy_above_hull_meV_per_atom": 0}, "notes_on_the_results": {"notes": ["By their coarse meshes of k-points, the list's energies can be several meV off.", "The magnetic order is undecided, since the lowest states are too close to rank with confidence. One of them has a net moment of 7.2 μB per formula unit, and the values are for another. Spins are opposed in all of the Gd–Gd pairs at 4.20 Å and in half at 5.67 Å. The spins form alternating (110) layers, 3.0 Å apart.", "This is the lowest state found from six collinear starts. The list's distances and energies, per Gd, are from rougher runs with fewer k-points, on the structure relaxed from parallel spins. With the full k-points, and relaxed only where that promised a gain, this state lies 2.3 meV per Gd below parallel spins. Relaxing this order promised next to no gain, so its structure is the one to which the parallel start relaxed. The list leaves out further states, from +0.8 up."]}}